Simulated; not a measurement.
{"formula": "ZrC", "space_group": "Fm-3m", "property": "sound speeds, the Debye temperature, and rough estimates of the thermal conductivity", "method": {"name": "Christoffel's equation for sound, starting from the crystal as relaxed in r²SCAN", "program": "dft", "run_in": "r²SCAN", "by_quantity": ["Debye temperature, longitudinal speed of sound, transverse speed of sound: r²SCAN, from the elastic constants"], "in_general": "The elastic constants, from strained cells in the ground state's own method, give the speeds and the Debye temperature. Cahill's model gives the conductivity of a glass, and Slack's formula a rough one for the crystal, with no scattering calculated and the anharmonicity guessed from Poisson's ratio. In our test on 51 measured crystals, with r²SCAN's elastic constants, Slack's was typically off by a factor of 2.6, either way. The ground state's own program gives the stresses. Our own scripts fit the elastic constants to them, and apply the published formulas."}, "structure": {"cell": {"a": 4.711}, "sites": [["Zr", "4a", 0, 0, 0], ["C", "4b", 0.5, 0.5, 0.5]], "relaxed_in": "r²SCAN", "starting_structure": "a measured one from the Crystallography Open Database"}, "values": {"longitudinal_sound_speed_of_a_polycrystal_in_km/s": 8.37, "shear_sound_speed_of_a_polycrystal_in_km/s": 5.12, "Debye_mean_of_the_sound_speeds_in_km/s": 5.65, "highest_sound_speed_in_any_direction_in_km/s": 8.49, "lowest_sound_speed_in_any_direction_in_km/s": 5.02, "acoustic_impedance_of_a_polycrystal_in_MRayl": 54.9, "Debye_temperature_from_the_elastic_constants_in_K": 714, "least_lattice_thermal_conductivity_at_300_K_by_Cahill's_model_in_W/(m_K)": 1.39, "lattice_thermal_conductivity_at_300_K_by_Slack's_formula_in_W/(m_K)": null}, "notes_on_the_results": {"notes": ["Sound, from the elastic constants by the DFT code's r²SCAN: in a polycrystal 8.37 km/s lengthwise and 5.12 in shear, from a bulk modulus of 231 GPa, a shear modulus of 172 GPa and a density of 6.56 g/cm³. Its acoustic impedance is 54.9 MRayl.", "The three waves' speeds in km/s are 8.49, 5.02 and 5.02 along a. Over all directions they range from 5.02 to 8.49.", "Debye temperature: 714 K, from a mean speed of 5.65 km/s, which is over the single crystal's directions and weights the slowest waves most.", "Cahill's model gives 1.39 W/(m K) at 300 K for the conductivity that its lattice would have as a glass, which is roughly the least that it could have.", "In r²SCAN it is a metal, whose electrons carry and scatter heat, so Slack's estimate is left out."]}, "run_times": {"this_calculation": ["r²SCAN relaxation in a fixed cell for the elastic constants, 2 runs (2 atoms, 25×25×25 k-mesh, 1 step): 6 to 31 s each on 16 vCPUs (Intel Xeon)."]}}